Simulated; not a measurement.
{"formula": "AgMg2InSe4", "space_group": "I-42m", "property": "vacancy", "of": {"defect": "Se vacancy", "charge": 0}, "method": {"name": "r²SCAN+rVV10 supercell, relaxed in a fixed cell", "program": "dft", "known_error": "In 25 pure metals the vacancy's energy was 0.3 eV from the measured one on average and up to 1.1 eV off, and five vacancies other than O's in compounds with a gap were 0.2 to 1.1 eV too low; no alloy or metallic compound was checked, and of magnetic compounds only two oxides, whose O vacancies were 0.3 and 0.9 eV too high."}, "notes": ["It is in a supercell of 64 atoms that repeats every 12.1 Å.", "In the compound the chemical potential of Se is at most its element's, and wherever it is lower, the vacancy costs less by as much.", "Only the neutral defect was calculated, though in a crystal with a gap a charged one may cost less.", "The remaining notes are on the crystal's structure and ground state.", "r²SCAN+rVV10 puts Cu's and Ag's filled d levels too high, so such a compound's gap is typically 0.6 to 1.1 eV too narrow, and can close."], "values": {"formation_energy_with_its_atom_put_in_its_element_eV": 2.94, "the_same_with_no_atom_moved_eV": 3.98, "element_as": "trigonal Se (space group P3_121)", "change_of_net_moment_muB": 0.0}, "structure": {"cell": {"a": 6.051, "c": 11.708}, "sites": [["Ag", "2a", 0, 0, 0], ["Mg", "4d", 0, 0.5, 0.25], ["In", "2b", 0, 0, 0.5], ["Se", "8i", 0.2457, 0.2457, 0.371]], "relaxed_in": "r²SCAN+rVV10", "starting_structure": "a calculated one from the Alexandria database"}, "ground_state": {"method": "r²SCAN+rVV10", "program": "dft", "energy_above_hull_meV_per_atom": 17, "magnetic_order": "none"}, "notes_on_the_results": {"notes": ["Relaxing moves the nearest atoms: 2 Mg by 0.04 Å inwards; 1 In by 0.59 Å inwards; 1 Ag by 1.07 Å inwards. The distances that shorten by 0.4 Å or more, to under 3.6 Å, are 1 Ag–In from 4.28 to 2.78 Å and 2 Ag–Mg from 4.21 to 3.36 Å.", "The crystal's gap in r²SCAN+rVV10 is 1.69 eV, and the vacancy leaves no level deep in it, and no free electrons or holes. Its filled levels lie in the valence band or near it, so any electrons that it frees lie that low, which doesn't rule out a deep donor.", "A learned potential (PET-OMat) gave DFT its first guess, and found no other low minimum by pushing the atoms around this vacancy. From the undistorted crystal, DFT reached the same energy."]}, "run_times": {"this_property": ["The learned potential PET-OMat, relaxations of a supercell with a vacancy (63 atoms, 1 defect position): 54 s on 16 vCPUs (AMD EPYC).", "r²SCAN+rVV10 relaxation in a fixed cell, 3 runs (9 k-points): from 51 s (64 atoms, 5 steps) to 88 s (63 atoms, 12 steps) on 16 vCPUs (Intel Xeon), summing to 3.7 min.", "r²SCAN+rVV10 single point, 6 runs (63 atoms): from 41 s (9 k-points) to 97 s (9 k-points, spin-polarised) on 16 vCPUs (Intel Xeon), summing to 6.5 min.", "r²SCAN+rVV10 single point, 2 runs (8 atoms): 10 s (128 k-points) and 13 s (72 k-points) on 4 vCPUs (Intel Xeon).", "Together these used 3.0 vCPU-hours.", "Its runs, timed or not, include those on the perfect crystal, but not any shared ones behind its element's energy."]}}